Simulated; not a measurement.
{"formula": "AsI3", "space_group": "R-3", "property": "relaxed structure and ground state", "method": {"name": "SCAN", "program": "VASP 6.6.1", "in_general": "The crystal is relaxed with density functional theory in VASP, a plane-wave PAW code, using SCAN, a meta-GGA functional, with spin. DFT starts from a learned potential's guess (PET-MAD or PET-OMat) where that lies near the starting structure, and from the starting structure too where the guess goes far. A few collinear magnetic orders are tried wherever a moment survives, and the relaxation keeps the starting symmetry unless such an order lowers it. All this is at 0 K, for perfectly ordered crystals, without zero-point energy, spin–orbit coupling, a Hubbard U or long-range dispersion forces. VASP gives the energies, forces and stresses, and our own optimiser moves the atoms and the cell, with the stress corrected for the finite cutoff.", "caveats": ["Spin–orbit coupling, which is left out, may narrow this gap. In our tests on 207 iodides, pooled over methods from PBE and r²SCAN to hybrids and G₀W₀, it took 0.2 eV off the gap in the median, and up to 0.5."]}, "structure": {"cell": {"a": 7.181, "c": 20.822}, "sites": [["As", "6c", 0, 0, 0.1683], ["I", "18f", 0.0155, 0.3313, 0.7532]], "relaxed_in": "SCAN", "starting_structure": "a measured one from the Crystallography Open Database", "before_relaxation": {"space_group": "R-3", "cell": {"a": 7.208, "c": 21.436}, "sites": [["As", "6c", 0, 0, 0.1985], ["I", "18f", 0, 0.3182, 0.7489]]}}, "values": {"volume_Å3_per_atom": 38.74, "density_g_per_cm3": 4.88, "formation_energy_eV_per_atom": -0.199, "band_gap_eV": 2.3, "least_direct_gap_eV": 2.32, "magnetic_order": "none"}, "measured": ["Measured at an unlisted temperature: a = 7.208 Å and c = 21.436 Å (Trotter, Zeitschrift für Kristallographie 121, 81, 1965; COD 9008097). The relaxed volume is 3.6% smaller. In the measured cell, the relaxed fractional coordinates put every atom within 0.65 Å of its measured place."], "notes_on_the_results": {"notes": ["Relaxed AsI₃: space group R-3, 8 atoms in the primitive cell, 38.74 Å³ per atom, 4.88 g/cm³", "Neighbours: As has 6 I (3 at 2.84 and 3 at 2.90 Å) [AsI₆ octahedron]. I has 2 As at 2.84 and 2.90 Å (92° apart).", "The strongest bonds, judged by their lengths, form layers, and the shortest contact between those is I–I at 4.30 Å.", "DFT ends in this structure from a learned potential's guess, which lay near the starting structure.", "Formation energy: −0.199 eV per atom, from grey As (space group R-3m) and solid I₂ (space group Cmce).", "Magnetism: no moments survive from a start with parallel spins.", "Band gap (SCAN): 2.30 eV, indirect, from a point near k = (0.22, −0.16, 0.75) to a point near k = (0.29, −0.14, 0.25). At their nearest, the two edges' k-points lie 0.17 Å⁻¹ apart. The least direct gap is 2.32 eV, at a point near k = (0.27, −0.16, 0.47). Spin–orbit coupling, which is left out, may narrow this gap. In our tests on 207 iodides, pooled over methods from PBE and r²SCAN to hybrids and G₀W₀, it took 0.2 eV off the gap in the median, and up to 0.5. Here k is in the reciprocal axes of the conventional cell."]}, "run_times": {"this_calculation": ["VASP, SCAN single point (8 atoms, 16 k-points, spin-polarised, light settings): 2.0 min on 4 vCPUs (AMD EPYC).", "The learned potential PET-OMat, finite-difference Hessian to precondition DFT's relaxation, 2 runs (8 atoms): 11 to 12 s each on 4 vCPUs (AMD EPYC).", "VASP, SCAN relaxation, 2 runs (8 atoms): 4.0 min (81 k-points, 3 steps) and 5.6 min (16 k-points, 10 steps) on 16 vCPUs (Intel Xeon).", "VASP, SCAN single point with band energies (8 atoms, 50 k-points, bands at 164 k-points): 8.7 min on 16 vCPUs (AMD EPYC).", "Together these used 5.0 vCPU-hours."]}}